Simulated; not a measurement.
{"material": "amorphous La₀.₉Mg₀.₁O₁.₄₅ on 4H-SiC", "family": "amorphous insulators on GaN and silicon carbide", "design": {"channel": "4H-SiC", "host": "La", "guest": "Mg", "share": 0.1, "nitrogen": 0}, "what": "one periodic stack of partly crystallised La₀.₉Mg₀.₁O₁.₄₅ and 4H-SiC(0001), with two interfaces", "formula": "La32Mg4C120H24O64Si120", "method": "Quenched from the melt with the learned potential PET-MAD, and partly relaxed in r²SCAN with the channel's inner planes held. The barriers use this stack's line-up, HSE06 edges for the channel, and dielectric-dependent PBE0 edges for the vibrating glass. The channel is two mirrored halves, whose backs are capped with hydrogen and face each other across a gap.", "check_against_measurements": {"summary": "Barriers for holes were compared with 18 photoemission values from three groups, mostly of simple oxides on GaN. A change of insulator within one group's values was 0.63 eV off, against 1.03 eV for predicting no change, but among the metal oxides alone it was hardly better than predicting no change. Barriers for electrons failed the same check (1.6 eV off, no better than no change), and oxynitrides, the interface's own dipole and the other properties are unchecked.", "properties": {"barrier for holes": {"bar": "missed, with an error in a change of 0.63 eV, where 0.5 was allowed and predicting no change gives 1.03", "least_change_taken_as_resolved": "0.65 eV"}}, "failed": {"barrier for electrons": "an error in a change of 1.63 eV, against a bar of 0.50 and 1.60 for predicting no change"}}, "known_limit": "Against 12 measured cases on GaN and SiC, ten of this method's conduction edges were within about 0.8 eV, as often high as low. MgO's was about 3 eV too low, and that of an oxide of Al and Ti 1.5 eV too high. So a change in the barrier for electrons between insulators was no better than predicting none.", "caveats": ["By our own rule, a cell is partly crystallised if its cations' strongest Bragg peak is over half a perfect crystal's. Glassy ones have 0.15 to 0.4 of it, and some lie between.", "The hybrid's gaps of these glasses can miss those of real films by about 2 eV either way. Silica's is 9.9 eV against a measured 8.9 (Afanas'ev and Stesmans, 2000), and MgO's barriers on GaN are 2.3 eV for holes and 0.1 for electrons, against a measured 1.2 and 2.8 (Supardan and colleagues, 2019)."], "caution": "Some of these results are doubtful; see the notes after them.", "quench_ps": 13.8, "partly_crystallised": true, "strongest_bragg_peak_of_the_cations": 0.688, "barriers_ev": {"electrons": 0.278, "holes": 1.742}, "r2scan_gap_at_one_k_point_ev": 1.735, "largest_force_left_ev_angstrom": 0.134, "structure_from_learned_potential": {"lattice_angstrom": [[9.228, 5.328, 0.0], [-9.228, 5.328, 0.0], [0.0, 0.0, 46.199]], "sites_fractional": [["Si", 0.0039, 0.5033, 0.5946], ["Si", 0.1654, 0.8372, 0.593], ["Si", 0.0075, 0.0058, 0.5925], ["Si", 0.1724, 0.3364, 0.5925], ["Si", 0.3374, 0.6682, 0.5944], ["Si", 0.3354, 0.1663, 0.5881], ["Si", 0.5, 0.4972, 0.5943], ["Si", 0.6703, 0.8378, 0.5942], ["Si", 0.4969, 0.9975, 0.594], ["Si", 0.6656, 0.3284, 0.5944], ["Si", 0.8351, 0.6698, 0.5946], ["Si", 0.8404, 0.1701, 0.5941], ["C", 0.1695, 0.6694, 0.5804], ["C", 0.334, 0.9991, 0.5784], ["C", 0.1702, 0.1705, 0.5777], ["C", 0.3374, 0.5024, 0.5795], ["C", 0.5023, 0.8343, 0.5799], ["C", 0.504, 0.3349, 0.579], ["C", 0.6667, 0.6671, 0.5809], ["C", 0.8376, 0.0026, 0.5799], ["C", 0.6682, 0.1643, 0.5804], ["C", 0.8339, 0.4999, 0.5811], ["C", 0.9992, 0.8346, 0.5791], ["C", 0.0045, 0.3371, 0.5799], ["Si", 0.167, 0.6669, 0.5393], ["Si", 0.3335, 0.9996, 0.538], ["Si", 0.1671, 0.1672, 0.5376], ["Si", 0.3343, 0.5009, 0.5389], ["Si", 0.5004, 0.8334, 0.5391], ["Si", 0.5008, 0.3338, 0.5383], ["Si", 0.6665, 0.6667, 0.5395], ["Si", 0.8336, 0.0002, 0.539], ["Si", 0.6671, 0.1661, 0.5393], ["Si", 0.8335, 0.5, 0.5396], ["Si", 0.9992, 0.833, 0.5387], ["Si", 0.0006, 0.3342, 0.539], ["C", 0.1667, 0.5, 0.5252], ["C", 0.3333, 0.8333, 0.5252], ["C", 0.1667, 1.0, 0.5252], ["C", 0.3333, 0.3333, 0.5252], ["C", 0.5, 0.6667, 0.5252], ["C", 0.5, 0.1667, 0.5252], ["C", 0.6667, 0.5, 0.5252], ["C", 0.8333, 0.8333, 0.5252], ["C", 0.6667, 1.0, 0.5252], ["C", 0.8333, 0.3333, 0.5252], ["C", 0.0, 0.6667, 0.5252], ["C", 0.0, 0.1667, 0.5252], ["Si", 0.1667, 0.5, 0.4842], ["Si", 0.3333, 0.8333, 0.4842], ["Si", 0.1667, 1.0, 0.4842], ["Si", 0.3333, 0.3333, 0.4842], ["Si", 0.5, 0.6667, 0.4842], ["Si", 0.5, 0.1667, 0.4842], ["Si", 0.6667, 0.5, 0.4842], ["Si", 0.8333, 0.8333, 0.4842], ["Si", 0.6667, 1.0, 0.4842], ["Si", 0.8333, 0.3333, 0.4842], ["Si", 0.0, 0.6667, 0.4842], ["Si", 0.0, 0.1667, 0.4842], ["C", 0.1667, 0.6667, 0.4705], ["C", 0.3333, 0.0, 0.4705], ["C", 0.1667, 0.1667, 0.4705], ["C", 0.3333, 0.5, 0.4705], ["C", 0.5, 0.8333, 0.4705], ["C", 0.5, 0.3333, 0.4705], ["C", 0.6667, 0.6667, 0.4705], ["C", 0.8333, 0.0, 0.4705], ["C", 0.6667, 0.1667, 0.4705], ["C", 0.8333, 0.5, 0.4705], ["C", 0.0, 0.8333, 0.4705], ["C", 0.0, 0.3333, 0.4705], ["Si", 0.1667, 0.6667, 0.4297], ["Si", 0.3333, 0.0, 0.4297], ["Si", 0.1667, 0.1667, 0.4297], ["Si", 0.3333, 0.5, 0.4297], ["Si", 0.5, 0.8333, 0.4297], ["Si", 0.5, 0.3333, 0.4297], ["Si", 0.6667, 0.6667, 0.4297], ["Si", 0.8333, 0.0, 0.4297], ["Si", 0.6667, 0.1667, 0.4297], ["Si", 0.8333, 0.5, 0.4297], ["Si", 0.0, 0.8333, 0.4297], ["Si", 0.0, 0.3333, 0.4297], ["C", 1.0, 0.5, 0.4162], ["C", 0.1667, 0.8333, 0.4162], ["C", 0.0, 0.0, 0.4162], ["C", 0.1667, 0.3333, 0.4162], ["C", 0.3333, 0.6667, 0.4162], ["C", 0.3333, 0.1667, 0.4162], ["C", 0.5, 0.5, 0.4162], ["C", 0.6667, 0.8333, 0.4162], ["C", 0.5, 1.0, 0.4162], ["C", 0.6667, 0.3333, 0.4162], ["C", 0.8333, 0.6667, 0.4162], ["C", 0.8333, 0.1667, 0.4162], ["Si", 1.0, 0.5, 0.3752], ["Si", 0.1667, 0.8333, 0.3752], ["Si", 0.0, 0.0, 0.3752], ["Si", 0.1667, 0.3333, 0.3752], ["Si", 0.3333, 0.6667, 0.3752], ["Si", 0.3333, 0.1667, 0.3752], ["Si", 0.5, 0.5, 0.3752], ["Si", 0.6667, 0.8333, 0.3752], ["Si", 0.5, 1.0, 0.3752], ["Si", 0.6667, 0.3333, 0.3752], ["Si", 0.8333, 0.6667, 0.3752], ["Si", 0.8333, 0.1667, 0.3752], ["C", 0.1667, 0.6667, 0.3615], ["C", 0.3333, 0.0, 0.3615], ["C", 0.1667, 0.1667, 0.3615], ["C", 0.3333, 0.5, 0.3615], ["C", 0.5, 0.8333, 0.3615], ["C", 0.5, 0.3333, 0.3615], ["C", 0.6667, 0.6667, 0.3615], ["C", 0.8333, 0.0, 0.3615], ["C", 0.6667, 0.1667, 0.3615], ["C", 0.8333, 0.5, 0.3615], ["C", 0.0, 0.8333, 0.3615], ["C", 0.0, 0.3333, 0.3615], ["H", 0.1667, 0.6667, 0.3384], ["H", 0.3333, 0.0, 0.3384], ["H", 0.1667, 0.1667, 0.3384], ["H", 0.3333, 0.5, 0.3384], ["H", 0.5, 0.8333, 0.3384], ["H", 0.5, 0.3333, 0.3384], ["H", 0.6667, 0.6667, 0.3384], ["H", 0.8333, 0.0, 0.3384], ["H", 0.6667, 0.1667, 0.3384], ["H", 0.8333, 0.5, 0.3384], ["H", 0.0, 0.8333, 0.3384], ["H", 0.0, 0.3333, 0.3384], ["Si", 0.9962, 0.5002, 0.9992], ["Si", 0.1625, 0.8281, 0.9998], ["Si", 0.0005, 0.9989, 0.9989], ["Si", 0.1641, 0.3348, 0.9965], ["Si", 0.3306, 0.6675, 0.9991], ["Si", 0.3335, 0.1713, 0.9996], ["Si", 0.5014, 0.5052, 0.9996], ["Si", 0.6688, 0.8372, 0.9992], ["Si", 0.4981, 0.0039, 0.9974], ["Si", 0.6647, 0.3408, 0.0003], ["Si", 0.8351, 0.6686, 0.0055], ["Si", 0.8296, 0.1686, 0.999], ["C", 0.1644, 0.6647, 0.0138], ["C", 0.331, 0.0004, 0.0124], ["C", 0.1648, 0.1688, 0.0124], ["C", 0.3315, 0.5005, 0.0123], ["C", 0.5001, 0.8366, 0.0121], ["C", 0.4982, 0.3376, 0.014], ["C", 0.6665, 0.6704, 0.0142], ["C", 0.8343, 0.0026, 0.0129], ["C", 0.6635, 0.1698, 0.0127], ["C", 0.8331, 0.5007, 0.015], ["C", 0.002, 0.8363, 0.0147], ["C", 0.9987, 0.3339, 0.0125], ["Si", 0.1664, 0.6661, 0.0543], ["Si", 0.3333, 0.0, 0.0538], ["Si", 0.1661, 0.1675, 0.0537], ["Si", 0.3324, 0.4994, 0.0537], ["Si", 0.5, 0.8343, 0.0537], ["Si", 0.4993, 0.3339, 0.0545], ["Si", 0.6665, 0.6673, 0.055], ["Si", 0.8337, 0.0007, 0.054], ["Si", 0.6657, 0.1668, 0.0539], ["Si", 0.8336, 0.4998, 0.0553], ["Si", 0.0006, 0.8341, 0.0552], ["Si", 0.0003, 0.3334, 0.0537], ["C", 0.1667, 0.5, 0.068], ["C", 0.3333, 0.8333, 0.068], ["C", 0.1667, 1.0, 0.068], ["C", 0.3333, 0.3333, 0.068], ["C", 0.5, 0.6667, 0.068], ["C", 0.5, 0.1667, 0.068], ["C", 0.6667, 0.5, 0.068], ["C", 0.8333, 0.8333, 0.068], ["C", 0.6667, 1.0, 0.068], ["C", 0.8333, 0.3333, 0.068], ["C", 0.0, 0.6667, 0.068], ["C", 0.0, 0.1667, 0.068], ["Si", 0.1667, 0.5, 0.109], ["Si", 0.3333, 0.8333, 0.109], ["Si", 0.1667, 1.0, 0.109], ["Si", 0.3333, 0.3333, 0.109], ["Si", 0.5, 0.6667, 0.109], ["Si", 0.5, 0.1667, 0.109], ["Si", 0.6667, 0.5, 0.109], ["Si", 0.8333, 0.8333, 0.109], ["Si", 0.6667, 1.0, 0.109], ["Si", 0.8333, 0.3333, 0.109], ["Si", 0.0, 0.6667, 0.109], ["Si", 0.0, 0.1667, 0.109], ["C", 0.1667, 0.6667, 0.1227], ["C", 0.3333, 0.0, 0.1227], ["C", 0.1667, 0.1667, 0.1227], ["C", 0.3333, 0.5, 0.1227], ["C", 0.5, 0.8333, 0.1227], ["C", 0.5, 0.3333, 0.1227], ["C", 0.6667, 0.6667, 0.1227], ["C", 0.8333, 0.0, 0.1227], ["C", 0.6667, 0.1667, 0.1227], ["C", 0.8333, 0.5, 0.1227], ["C", 0.0, 0.8333, 0.1227], ["C", 0.0, 0.3333, 0.1227], ["Si", 0.1667, 0.6667, 0.1635], ["Si", 0.3333, 0.0, 0.1635], ["Si", 0.1667, 0.1667, 0.1635], ["Si", 0.3333, 0.5, 0.1635], ["Si", 0.5, 0.8333, 0.1635], ["Si", 0.5, 0.3333, 0.1635], ["Si", 0.6667, 0.6667, 0.1635], ["Si", 0.8333, 0.0, 0.1635], ["Si", 0.6667, 0.1667, 0.1635], ["Si", 0.8333, 0.5, 0.1635], ["Si", 0.0, 0.8333, 0.1635], ["Si", 0.0, 0.3333, 0.1635], ["C", 1.0, 0.5, 0.177], ["C", 0.1667, 0.8333, 0.177], ["C", 0.0, 0.0, 0.177], ["C", 0.1667, 0.3333, 0.177], ["C", 0.3333, 0.6667, 0.177], ["C", 0.3333, 0.1667, 0.177], ["C", 0.5, 0.5, 0.177], ["C", 0.6667, 0.8333, 0.177], ["C", 0.5, 1.0, 0.177], ["C", 0.6667, 0.3333, 0.177], ["C", 0.8333, 0.6667, 0.177], ["C", 0.8333, 0.1667, 0.177], ["Si", 1.0, 0.5, 0.218], ["Si", 0.1667, 0.8333, 0.218], ["Si", 0.0, 0.0, 0.218], ["Si", 0.1667, 0.3333, 0.218], ["Si", 0.3333, 0.6667, 0.218], ["Si", 0.3333, 0.1667, 0.218], ["Si", 0.5, 0.5, 0.218], ["Si", 0.6667, 0.8333, 0.218], ["Si", 0.5, 1.0, 0.218], ["Si", 0.6667, 0.3333, 0.218], ["Si", 0.8333, 0.6667, 0.218], ["Si", 0.8333, 0.1667, 0.218], ["C", 0.1667, 0.6667, 0.2317], ["C", 0.3333, 0.0, 0.2317], ["C", 0.1667, 0.1667, 0.2317], ["C", 0.3333, 0.5, 0.2317], ["C", 0.5, 0.8333, 0.2317], ["C", 0.5, 0.3333, 0.2317], ["C", 0.6667, 0.6667, 0.2317], ["C", 0.8333, 0.0, 0.2317], ["C", 0.6667, 0.1667, 0.2317], ["C", 0.8333, 0.5, 0.2317], ["C", 0.0, 0.8333, 0.2317], ["C", 0.0, 0.3333, 0.2317], ["H", 0.1667, 0.6667, 0.2548], ["H", 0.3333, 0.0, 0.2548], ["H", 0.1667, 0.1667, 0.2548], ["H", 0.3333, 0.5, 0.2548], ["H", 0.5, 0.8333, 0.2548], ["H", 0.5, 0.3333, 0.2548], ["H", 0.6667, 0.6667, 0.2548], ["H", 0.8333, 0.0, 0.2548], ["H", 0.6667, 0.1667, 0.2548], ["H", 0.8333, 0.5, 0.2548], ["H", 0.0, 0.8333, 0.2548], ["H", 0.0, 0.3333, 0.2548], ["O", 0.3168, 0.8459, 0.9064], ["O", 0.5218, 0.5258, 0.9645], ["La", 0.1626, 0.1365, 0.8594], ["O", 0.7874, 0.4681, 0.742], ["O", 0.1134, 0.572, 0.7549], ["O", 0.1434, 0.8102, 0.9652], ["O", 0.3735, 0.3548, 0.8492], ["O", 0.3103, 0.5213, 0.6877], ["Mg", 0.1892, 0.5653, 0.7942], ["La", 0.3079, 0.2268, 0.6527], ["O", 0.0097, 0.5079, 0.6302], ["O", 0.442, 0.2247, 0.7601], ["Mg", 0.4882, 0.8478, 0.8096], ["O", 0.1854, 0.3328, 0.6275], ["La", 0.6338, 0.4643, 0.8592], ["La", 0.9429, 0.1482, 0.7981], ["La", 0.1846, 0.9235, 0.7969], ["O", 0.9804, 0.4978, 0.9645], ["O", 0.1599, 0.1328, 0.8004], ["O", 0.6548, 0.0954, 0.7422], ["O", 0.4187, 0.2366, 0.6976], ["O", 0.4532, 0.1771, 0.9041], ["O", 0.4028, 0.6501, 0.7923], ["O", 0.4727, 0.8231, 0.8515], ["O", 0.8178, 0.1635, 0.9638], ["La", 0.0129, 0.71, 0.729], ["O", 0.6494, 0.3135, 0.6294], ["O", 0.8821, 0.557, 0.8475], ["La", 0.6801, 0.2336, 0.9301], ["O", 0.4082, 0.8455, 0.6989], ["O", 0.0375, 0.0306, 0.6268], ["O", 0.9387, 0.1106, 0.745], ["O", 0.6854, 0.5846, 0.6882], ["O", 0.1313, 0.6901, 0.8131], ["La", 0.529, 0.6573, 0.6637], ["O", 0.7387, 0.9216, 0.6887], ["O", 0.2048, 0.9384, 0.7457], ["O", 0.3238, 0.6679, 0.964], ["La", 0.2226, 0.7516, 0.6624], ["La", 0.3909, 0.3638, 0.9276], ["La", 0.8016, 0.4822, 0.6623], ["La", 0.4323, 0.0487, 0.7243], ["O", 0.7059, 0.9406, 0.806], ["Mg", 0.091, 0.7071, 0.8546], ["O", 0.1613, 0.1557, 0.9078], ["O", 0.9375, 0.1229, 0.851], ["La", 0.9175, 0.3456, 0.8594], ["O", 0.3676, 0.563, 0.9065], ["O", 0.0001, 0.9814, 0.9638], ["O", 0.8073, 0.8573, 0.907], ["La", 0.6044, 0.2096, 0.7928], ["O", 0.8605, 0.31, 0.7878], ["O", 0.1768, 0.9266, 0.8525], ["O", 0.6681, 0.3664, 0.9658], ["O", 0.9235, 0.7633, 0.7782], ["La", 0.9168, 0.8904, 0.6642], ["O", 0.3167, 0.3992, 0.7463], ["La", 0.3428, 0.574, 0.8576], ["O", 0.6443, 0.0253, 0.8978], ["Mg", 0.7274, 0.9516, 0.7307], ["La", 0.7609, 0.6779, 0.9412], ["O", 0.6765, 0.8486, 0.6296], ["O", 0.3408, 0.1828, 0.9645], ["O", 0.1617, 0.3366, 0.9608], ["O", 0.4961, 0.0084, 0.9616], ["La", 0.1719, 0.1533, 0.7304], ["La", 0.9384, 0.1013, 0.9296], ["O", 0.1255, 0.56, 0.8736], ["La", 0.3482, 0.6339, 0.733], ["O", 0.3434, 0.6663, 0.6296], ["La", 0.5651, 0.4474, 0.7298], ["La", 0.3532, 0.3705, 0.7968], ["La", 0.0623, 0.3628, 0.6652], ["La", 0.2434, 0.9873, 0.9322], ["O", 0.0846, 0.8596, 0.6896], ["O", 0.1147, 0.1749, 0.6832], ["O", 0.8547, 0.1785, 0.6292], ["La", 0.68, 0.7203, 0.7906], ["O", 0.6228, 0.4663, 0.7981], ["O", 0.607, 0.7335, 0.7423], ["O", 0.0336, 0.5606, 0.6916], ["O", 0.1643, 0.8551, 0.6274], ["O", 0.426, 0.9884, 0.8059], ["La", 0.8853, 0.3197, 0.7341], ["La", 0.448, 0.0197, 0.8676], ["O", 0.4771, 0.9876, 0.6288], ["O", 0.8115, 0.2742, 0.6854], ["La", 0.4972, 0.8207, 0.9298], ["O", 0.9207, 0.3157, 0.9075], ["O", 0.8374, 0.6777, 0.6299], ["La", 0.1353, 0.5331, 0.9282], ["O", 0.1473, 0.394, 0.817], ["O", 0.6449, 0.4981, 0.9088], ["La", 0.7221, 0.9002, 0.8637], ["O", 0.6553, 0.2486, 0.8442], ["La", 0.6647, 0.0557, 0.6611], ["O", 0.49, 0.476, 0.6296], ["O", 0.6773, 0.8316, 0.9639], ["O", 0.6233, 0.6685, 0.8425], ["La", 0.8873, 0.546, 0.7962]]}, "structure_after_r2scan": {"lattice_angstrom": [[9.228, 5.328, 0.0], [-9.228, 5.328, 0.0], [0.0, 0.0, 46.199]], "sites_fractional": [["Si", 0.0047, 0.5009, 0.5952], ["Si", 0.163, 0.8369, 0.5943], ["Si", 0.0019, 0.0029, 0.5916], ["Si", 0.1755, 0.3352, 0.5925], ["Si", 0.3386, 0.6671, 0.5944], ["Si", 0.3335, 0.1658, 0.5837], ["Si", 0.5011, 0.5024, 0.593], ["Si", 0.6703, 0.8372, 0.5936], ["Si", 0.4991, 0.9978, 0.5944], ["Si", 0.6643, 0.328, 0.5948], ["Si", 0.8323, 0.667, 0.5949], ["Si", 0.8384, 0.1681, 0.5938], ["C", 0.1696, 0.67, 0.5814], ["C", 0.3335, 0.9986, 0.5794], ["C", 0.1684, 0.1676, 0.5774], ["C", 0.3366, 0.5024, 0.5789], ["C", 0.5018, 0.8342, 0.58], ["C", 0.5017, 0.3342, 0.5794], ["C", 0.668, 0.6681, 0.58], ["C", 0.8351, 0.0021, 0.579], ["C", 0.6675, 0.1651, 0.5806], ["C", 0.8337, 0.4982, 0.5817], ["C", 0.9979, 0.8327, 0.5795], ["C", 0.0053, 0.3353, 0.5804], ["Si", 0.1667, 0.6668, 0.5398], ["Si", 0.3332, 0.9986, 0.5379], ["Si", 0.1662, 0.1668, 0.537], ["Si", 0.3339, 0.5014, 0.5387], ["Si", 0.5007, 0.8334, 0.5392], ["Si", 0.5009, 0.3342, 0.5378], ["Si", 0.667, 0.6676, 0.5392], ["Si", 0.8328, 0.9998, 0.5387], ["Si", 0.6674, 0.1661, 0.5394], ["Si", 0.8338, 0.4995, 0.5399], ["Si", 0.9986, 0.832, 0.539], ["Si", 0.001, 0.3342, 0.5393], ["C", 0.1667, 0.5, 0.5252], ["C", 0.3333, 0.8333, 0.5252], ["C", 0.1667, 1.0, 0.5252], ["C", 0.3333, 0.3333, 0.5252], ["C", 0.5, 0.6667, 0.5252], ["C", 0.5, 0.1667, 0.5252], ["C", 0.6667, 0.5, 0.5252], ["C", 0.8333, 0.8333, 0.5252], ["C", 0.6667, 1.0, 0.5252], ["C", 0.8333, 0.3333, 0.5252], ["C", 0.0, 0.6667, 0.5252], ["C", 0.0, 0.1667, 0.5252], ["Si", 0.1667, 0.5, 0.4842], ["Si", 0.3333, 0.8333, 0.4842], ["Si", 0.1667, 1.0, 0.4842], ["Si", 0.3333, 0.3333, 0.4842], ["Si", 0.5, 0.6667, 0.4842], ["Si", 0.5, 0.1667, 0.4842], ["Si", 0.6667, 0.5, 0.4842], ["Si", 0.8333, 0.8333, 0.4842], ["Si", 0.6667, 1.0, 0.4842], ["Si", 0.8333, 0.3333, 0.4842], ["Si", 0.0, 0.6667, 0.4842], ["Si", 0.0, 0.1667, 0.4842], ["C", 0.1667, 0.6667, 0.4705], ["C", 0.3333, 0.0, 0.4705], ["C", 0.1667, 0.1667, 0.4705], ["C", 0.3333, 0.5, 0.4705], ["C", 0.5, 0.8333, 0.4705], ["C", 0.5, 0.3333, 0.4705], ["C", 0.6667, 0.6667, 0.4705], ["C", 0.8333, 0.0, 0.4705], ["C", 0.6667, 0.1667, 0.4705], ["C", 0.8333, 0.5, 0.4705], ["C", 0.0, 0.8333, 0.4705], ["C", 0.0, 0.3333, 0.4705], ["Si", 0.1667, 0.6667, 0.4297], ["Si", 0.3333, 0.0, 0.4297], ["Si", 0.1667, 0.1667, 0.4297], ["Si", 0.3333, 0.5, 0.4297], ["Si", 0.5, 0.8333, 0.4297], ["Si", 0.5, 0.3333, 0.4297], ["Si", 0.6667, 0.6667, 0.4297], ["Si", 0.8333, 0.0, 0.4297], ["Si", 0.6667, 0.1667, 0.4297], ["Si", 0.8333, 0.5, 0.4297], ["Si", 0.0, 0.8333, 0.4297], ["Si", 0.0, 0.3333, 0.4297], ["C", 1.0, 0.5, 0.4162], ["C", 0.1667, 0.8333, 0.4162], ["C", 0.0, 0.0, 0.4162], ["C", 0.1667, 0.3333, 0.4162], ["C", 0.3333, 0.6667, 0.4162], ["C", 0.3333, 0.1667, 0.4162], ["C", 0.5, 0.5, 0.4162], ["C", 0.6667, 0.8333, 0.4162], ["C", 0.5, 1.0, 0.4162], ["C", 0.6667, 0.3333, 0.4162], ["C", 0.8333, 0.6667, 0.4162], ["C", 0.8333, 0.1667, 0.4162], ["Si", 1.0, 0.5, 0.3752], ["Si", 0.1667, 0.8333, 0.3752], ["Si", 0.0, 0.0, 0.3752], ["Si", 0.1667, 0.3333, 0.3752], ["Si", 0.3333, 0.6667, 0.3752], ["Si", 0.3333, 0.1667, 0.3752], ["Si", 0.5, 0.5, 0.3752], ["Si", 0.6667, 0.8333, 0.3752], ["Si", 0.5, 1.0, 0.3752], ["Si", 0.6667, 0.3333, 0.3752], ["Si", 0.8333, 0.6667, 0.3752], ["Si", 0.8333, 0.1667, 0.3752], ["C", 0.1667, 0.6667, 0.3615], ["C", 0.3333, 0.0, 0.3615], ["C", 0.1667, 0.1667, 0.3615], ["C", 0.3333, 0.5, 0.3615], ["C", 0.5, 0.8333, 0.3615], ["C", 0.5, 0.3333, 0.3615], ["C", 0.6667, 0.6667, 0.3615], ["C", 0.8333, 0.0, 0.3615], ["C", 0.6667, 0.1667, 0.3615], ["C", 0.8333, 0.5, 0.3615], ["C", 0.0, 0.8333, 0.3615], ["C", 0.0, 0.3333, 0.3615], ["H", 0.1667, 0.6667, 0.3384], ["H", 0.3333, 0.0, 0.3384], ["H", 0.1667, 0.1667, 0.3384], ["H", 0.3333, 0.5, 0.3384], ["H", 0.5, 0.8333, 0.3384], ["H", 0.5, 0.3333, 0.3384], ["H", 0.6667, 0.6667, 0.3384], ["H", 0.8333, 0.0, 0.3384], ["H", 0.6667, 0.1667, 0.3384], ["H", 0.8333, 0.5, 0.3384], ["H", 0.0, 0.8333, 0.3384], ["H", 0.0, 0.3333, 0.3384], ["Si", 0.9974, 0.4981, 0.9988], ["Si", 0.1603, 0.8239, 0.0002], ["Si", 0.0001, 0.9981, 0.9998], ["Si", 0.1649, 0.332, 0.997], ["Si", 0.33, 0.6641, 0.9996], ["Si", 0.3323, 0.1665, 0.0], ["Si", 0.4995, 0.4999, 0.9997], ["Si", 0.6706, 0.8358, 0.9994], ["Si", 0.4975, 0.9994, 0.9976], ["Si", 0.6625, 0.3357, 0.0003], ["Si", 0.8343, 0.6662, 0.0109], ["Si", 0.8305, 0.1655, 0.9992], ["C", 0.164, 0.6622, 0.014], ["C", 0.3298, 0.9963, 0.0125], ["C", 0.1653, 0.1665, 0.0128], ["C", 0.332, 0.4981, 0.0126], ["C", 0.5005, 0.8332, 0.0122], ["C", 0.4974, 0.3336, 0.0141], ["C", 0.6662, 0.6668, 0.0142], ["C", 0.8343, 0.0006, 0.0135], ["C", 0.6637, 0.1669, 0.0127], ["C", 0.8326, 0.4983, 0.0146], ["C", 0.0004, 0.8336, 0.0152], ["C", 0.9988, 0.3321, 0.0124], ["Si", 0.1667, 0.6654, 0.0543], ["Si", 0.3332, 0.999, 0.0537], ["Si", 0.1661, 0.1675, 0.0538], ["Si", 0.3321, 0.4985, 0.0537], ["Si", 0.5002, 0.8341, 0.0536], ["Si", 0.4986, 0.3327, 0.0544], ["Si", 0.6655, 0.6667, 0.0557], ["Si", 0.8336, 0.0009, 0.0541], ["Si", 0.6653, 0.166, 0.0537], ["Si", 0.8335, 0.4986, 0.0557], ["Si", 0.0012, 0.8346, 0.0559], ["Si", 0.0007, 0.3332, 0.0535], ["C", 0.1667, 0.5, 0.068], ["C", 0.3333, 0.8333, 0.068], ["C", 0.1667, 1.0, 0.068], ["C", 0.3333, 0.3333, 0.068], ["C", 0.5, 0.6667, 0.068], ["C", 0.5, 0.1667, 0.068], ["C", 0.6667, 0.5, 0.068], ["C", 0.8333, 0.8333, 0.068], ["C", 0.6667, 1.0, 0.068], ["C", 0.8333, 0.3333, 0.068], ["C", 0.0, 0.6667, 0.068], ["C", 0.0, 0.1667, 0.068], ["Si", 0.1667, 0.5, 0.109], ["Si", 0.3333, 0.8333, 0.109], ["Si", 0.1667, 1.0, 0.109], ["Si", 0.3333, 0.3333, 0.109], ["Si", 0.5, 0.6667, 0.109], ["Si", 0.5, 0.1667, 0.109], ["Si", 0.6667, 0.5, 0.109], ["Si", 0.8333, 0.8333, 0.109], ["Si", 0.6667, 1.0, 0.109], ["Si", 0.8333, 0.3333, 0.109], ["Si", 0.0, 0.6667, 0.109], ["Si", 0.0, 0.1667, 0.109], ["C", 0.1667, 0.6667, 0.1227], ["C", 0.3333, 0.0, 0.1227], ["C", 0.1667, 0.1667, 0.1227], ["C", 0.3333, 0.5, 0.1227], ["C", 0.5, 0.8333, 0.1227], ["C", 0.5, 0.3333, 0.1227], ["C", 0.6667, 0.6667, 0.1227], ["C", 0.8333, 0.0, 0.1227], ["C", 0.6667, 0.1667, 0.1227], ["C", 0.8333, 0.5, 0.1227], ["C", 0.0, 0.8333, 0.1227], ["C", 0.0, 0.3333, 0.1227], ["Si", 0.1667, 0.6667, 0.1635], ["Si", 0.3333, 0.0, 0.1635], ["Si", 0.1667, 0.1667, 0.1635], ["Si", 0.3333, 0.5, 0.1635], ["Si", 0.5, 0.8333, 0.1635], ["Si", 0.5, 0.3333, 0.1635], ["Si", 0.6667, 0.6667, 0.1635], ["Si", 0.8333, 0.0, 0.1635], ["Si", 0.6667, 0.1667, 0.1635], ["Si", 0.8333, 0.5, 0.1635], ["Si", 0.0, 0.8333, 0.1635], ["Si", 0.0, 0.3333, 0.1635], ["C", 1.0, 0.5, 0.177], ["C", 0.1667, 0.8333, 0.177], ["C", 0.0, 0.0, 0.177], ["C", 0.1667, 0.3333, 0.177], ["C", 0.3333, 0.6667, 0.177], ["C", 0.3333, 0.1667, 0.177], ["C", 0.5, 0.5, 0.177], ["C", 0.6667, 0.8333, 0.177], ["C", 0.5, 1.0, 0.177], ["C", 0.6667, 0.3333, 0.177], ["C", 0.8333, 0.6667, 0.177], ["C", 0.8333, 0.1667, 0.177], ["Si", 1.0, 0.5, 0.218], ["Si", 0.1667, 0.8333, 0.218], ["Si", 0.0, 0.0, 0.218], ["Si", 0.1667, 0.3333, 0.218], ["Si", 0.3333, 0.6667, 0.218], ["Si", 0.3333, 0.1667, 0.218], ["Si", 0.5, 0.5, 0.218], ["Si", 0.6667, 0.8333, 0.218], ["Si", 0.5, 1.0, 0.218], ["Si", 0.6667, 0.3333, 0.218], ["Si", 0.8333, 0.6667, 0.218], ["Si", 0.8333, 0.1667, 0.218], ["C", 0.1667, 0.6667, 0.2317], ["C", 0.3333, 0.0, 0.2317], ["C", 0.1667, 0.1667, 0.2317], ["C", 0.3333, 0.5, 0.2317], ["C", 0.5, 0.8333, 0.2317], ["C", 0.5, 0.3333, 0.2317], ["C", 0.6667, 0.6667, 0.2317], ["C", 0.8333, 0.0, 0.2317], ["C", 0.6667, 0.1667, 0.2317], ["C", 0.8333, 0.5, 0.2317], ["C", 0.0, 0.8333, 0.2317], ["C", 0.0, 0.3333, 0.2317], ["H", 0.1667, 0.6667, 0.2548], ["H", 0.3333, 0.0, 0.2548], ["H", 0.1667, 0.1667, 0.2548], ["H", 0.3333, 0.5, 0.2548], ["H", 0.5, 0.8333, 0.2548], ["H", 0.5, 0.3333, 0.2548], ["H", 0.6667, 0.6667, 0.2548], ["H", 0.8333, 0.0, 0.2548], ["H", 0.6667, 0.1667, 0.2548], ["H", 0.8333, 0.5, 0.2548], ["H", 0.0, 0.8333, 0.2548], ["H", 0.0, 0.3333, 0.2548], ["O", 0.3147, 0.8241, 0.9078], ["O", 0.5222, 0.5198, 0.9647], ["La", 0.167, 0.107, 0.8601], ["O", 0.7876, 0.4343, 0.7401], ["O", 0.113, 0.5332, 0.7577], ["O", 0.1296, 0.8012, 0.9659], ["O", 0.3786, 0.3272, 0.8502], ["O", 0.3351, 0.4559, 0.6851], ["Mg", 0.1976, 0.5319, 0.7954], ["La", 0.3753, 0.2821, 0.6595], ["O", 0.0135, 0.5015, 0.6311], ["O", 0.4346, 0.1899, 0.7632], ["Mg", 0.4932, 0.8137, 0.8096], ["O", 0.1999, 0.3274, 0.6269], ["La", 0.6387, 0.4347, 0.8603], ["La", 0.9431, 0.1114, 0.7989], ["La", 0.185, 0.8876, 0.7965], ["O", 0.9796, 0.4953, 0.964], ["O", 0.1597, 0.0949, 0.8037], ["O", 0.6582, 0.0536, 0.7395], ["O", 0.4098, 0.184, 0.7022], ["O", 0.4583, 0.1589, 0.9042], ["O", 0.4091, 0.6074, 0.7973], ["O", 0.4771, 0.7986, 0.8519], ["O", 0.8201, 0.1552, 0.9641], ["La", 0.0128, 0.6595, 0.731], ["O", 0.6413, 0.3159, 0.6298], ["O", 0.8882, 0.5275, 0.849], ["La", 0.6841, 0.2226, 0.931], ["O", 0.404, 0.8044, 0.6967], ["O", 0.0226, 0.0303, 0.6256], ["O", 0.9336, 0.066, 0.7465], ["O", 0.6134, 0.481, 0.6832], ["O", 0.1382, 0.6575, 0.8143], ["La", 0.5459, 0.6595, 0.6642], ["O", 0.7423, 0.8884, 0.6877], ["O", 0.1909, 0.8988, 0.7426], ["O", 0.3207, 0.6607, 0.9645], ["La", 0.2156, 0.7245, 0.6605], ["La", 0.395, 0.3484, 0.9281], ["La", 0.8099, 0.4729, 0.6627], ["La", 0.4323, 0.005, 0.7274], ["O", 0.7108, 0.9037, 0.8071], ["Mg", 0.0991, 0.6795, 0.8557], ["O", 0.1621, 0.1354, 0.9088], ["O", 0.9381, 0.0878, 0.8527], ["La", 0.9255, 0.3156, 0.86], ["O", 0.3774, 0.547, 0.9072], ["O", 0.0012, 0.9778, 0.965], ["O", 0.8069, 0.8266, 0.9088], ["La", 0.6039, 0.1758, 0.7939], ["O", 0.8556, 0.2682, 0.7872], ["O", 0.1898, 0.9002, 0.8523], ["O", 0.6686, 0.3614, 0.9659], ["O", 0.9278, 0.7225, 0.7801], ["La", 0.943, 0.887, 0.6624], ["O", 0.2973, 0.3588, 0.7481], ["La", 0.3461, 0.5463, 0.8575], ["O", 0.6505, 0.0031, 0.8998], ["Mg", 0.726, 0.9055, 0.7301], ["La", 0.7666, 0.6554, 0.9423], ["O", 0.6778, 0.8468, 0.629], ["O", 0.3401, 0.1735, 0.9649], ["O", 0.1655, 0.3333, 0.9612], ["O", 0.4953, 0.0, 0.9619], ["La", 0.1701, 0.118, 0.7309], ["La", 0.931, 0.0774, 0.9295], ["O", 0.1318, 0.5316, 0.8748], ["La", 0.3157, 0.5715, 0.7273], ["O", 0.3483, 0.6621, 0.6298], ["La", 0.5594, 0.413, 0.7307], ["La", 0.3546, 0.335, 0.7976], ["La", 0.0597, 0.3209, 0.6636], ["La", 0.2487, 0.9732, 0.9332], ["O", 0.9972, 0.7207, 0.685], ["O", 0.1164, 0.1377, 0.684], ["O", 0.847, 0.1731, 0.6291], ["La", 0.6818, 0.6833, 0.7908], ["O", 0.6268, 0.4344, 0.7996], ["O", 0.6043, 0.6822, 0.7412], ["O", 0.098, 0.5169, 0.6971], ["O", 0.161, 0.855, 0.6291], ["O", 0.4273, 0.943, 0.7975], ["La", 0.8829, 0.2747, 0.734], ["La", 0.4527, 0.9927, 0.8697], ["O", 0.4823, 0.9888, 0.6294], ["O", 0.8157, 0.2561, 0.685], ["La", 0.5009, 0.8004, 0.931], ["O", 0.9231, 0.2938, 0.9082], ["O", 0.8304, 0.6695, 0.6304], ["La", 0.1383, 0.512, 0.9288], ["O", 0.1418, 0.3589, 0.8196], ["O", 0.6575, 0.4771, 0.9104], ["La", 0.7233, 0.8683, 0.8644], ["O", 0.6558, 0.2149, 0.8444], ["La", 0.6647, 0.0359, 0.6615], ["O", 0.5013, 0.4925, 0.6279], ["O", 0.6842, 0.8264, 0.9644], ["O", 0.6356, 0.6406, 0.8439], ["La", 0.8936, 0.5081, 0.7984]]}, "definitions": "The barrier for holes is the channel's valence edge less the insulator's, and that for electrons is the insulator's conduction edge less the channel's. By our own rule, the glass's valence edge passes over one filled level for every 20 anions, which in oxides usually puts it 0.2 to 0.7 eV under the highest, and with nitrogen can put it further. Its conduction edge passes over up to as many empty levels that are spread over fewer than ten atoms.", "notes_on_the_results": {"caveats": ["Half or more of this design's stacks partly crystallised, so its mean barriers aren't those of a wholly amorphous insulator."]}, "run_times": ["r²SCAN and HSE06 on the channel's crystal (8 atoms): 8 s on 16 vCPUs (Intel Xeon).", "melt, quench and vibrations of the glass with PET-MAD, 6 runs (93 atoms): 1,306 to 1,490 s each on 4 vCPUs (AMD EPYC, Intel Xeon).", "r²SCAN relaxation of the glass in the DFT code, 6 runs (93 atoms): 139 to 777 s each on 16 vCPUs (AMD EPYC).", "levels of the glass in the DFT code, once with HSE06 and twice with dielectric-dependent PBE0, 6 runs (93 atoms): 249 to 1,548 s each on 16 vCPUs (AMD EPYC, Intel Xeon).", "melt and quench of the insulator on the channel with PET-MAD, 10 runs (268 atoms): 1,002 to 2,963 s each on 16 vCPUs (AMD EPYC).", "r²SCAN relaxation of the stack in the DFT code, 10 runs (364 atoms): 215 to 631 s each on 16 vCPUs (AMD EPYC, Intel Xeon)."]}